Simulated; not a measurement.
{"formula": "SrLa2Ir", "space_group": "R-3m", "property": "Mössbauer parameters", "of": {"nucleus": "193Ir"}, "method": {"name": "r²SCAN", "program": "dft", "known_error": "These runs use the DFT code's usual PAW data, as the ground state did."}, "notes": ["The hyperfine field rests on the calculated magnetic order, leaves out its orbital and dipolar parts, which can be as large, and isn't given as a value. It has hardly been tested at this nucleus, and may be several times off.", "Spin–orbit coupling is left out, which can move the gradients at and beside Ir. In our tests it moved some heavy elements' by next to nothing, and Bi's in Bi₂Se₃ by over half.", "The gradients are those of the magnetic state, whose order, uneven filling of the orbitals or slight distortion can give a site a gradient or an asymmetry that the structure's symmetry forbids."], "caution": "The crystal's structure or ground state is in some doubt; see the notes after the results.", "values": {"sites": {"Ir": {"isomer_shift_mm_per_s": 3.8, "quadrupole_splitting_mm_per_s": -0.55, "Vzz_1e21_V_per_m2": -3.56, "asymmetry": 0, "Vzz_axis": "along c", "contact_hyperfine_field_T": null}}}, "structure": {"cell": {"a": 4.254, "c": 31.107}, "sites": [["Sr", "3a", 0, 0, 0], ["La", "6c", 0, 0, 0.2146], ["Ir", "3b", 0, 0, 0.5]], "relaxed_in": "r²SCAN", "starting_structure": "a calculated one from the Alexandria database"}, "ground_state": {"method": "r²SCAN", "program": "dft", "energy_above_hull_meV_per_atom": null, "magnetic_order": "ferromagnetic", "kind_of_order_is_decided_in_this_method": false}, "notes_on_the_results": {"notes": ["The parameters are for atoms at rest. Velocities are for the γ ray of 73 keV. The splitting has the sign of eQVzz, for the ground level's tabulated quadrupole moment Q of +751 mb (Stone, IAEA, INDC(NDS)-0833, 2021).", "At Ir the calculation gives a contact hyperfine field of +1.9 T, counted as positive along the crystal's net spin moment.", "By Löwdin's projections in the DFT code, Ir's d orbitals hold 8.12 electrons, and dxy + dx²−y² − (dxz + dyz)/2 − dz² is −0.03, with z along the axis of Vzz. These counts move charge from anions to cations, so they compare only between sites with like neighbours, and to about 0.03 electron. A positive imbalance makes Vzz more positive, but uneven p orbitals, which aren't counted, often outweigh it.", "The isomer shift is against Ir metal, from the density at the nucleus by a straight line that is fitted to the measured shifts of 7 sites. So few sites make the known error itself unsure, and five of them are complex ions, which we calculated in salts of our own choice.", "The remaining notes are on the crystal's structure and ground state.", "DFT often gives a metal weak moments that the real one lacks, so this one's may not be real.", "We don't give the energy above the hull, which is in doubt."]}, "run_times": {"this_property": ["r²SCAN single point with electric field gradients (4 atoms, 8,000 k-points, spin-polarised): 3.3 min on 16 vCPUs (Intel Xeon).", "r²SCAN single point with electric field gradients on a coarser k-mesh as a check (4 atoms, 2,646 k-points, spin-polarised): 4.2 min on 4 vCPUs (Intel Xeon).", "r²SCAN single point (4 atoms, 1,728 k-points, spin-polarised): 35 s on 16 vCPUs (AMD EPYC).", "Together these used 79 vCPU-minutes."]}}